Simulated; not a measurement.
{"formula": "WMo2NiB3", "space_group": "Cmcm", "property": "electric field gradients and quadrupole couplings", "method": {"name": "r²SCAN", "program": "our DFT code", "known_error": "In our tests on 74 crystals, 83 quadrupole couplings of various elements lay typically 10% from the measured ones, and within 25% four times in five, though small ones can be far off."}, "notes": ["The gradients are for atoms at rest. Vzz is the tensor's principal value of largest size. A coupling is the size of eQVzz/h, for the isotope's tabulated quadrupole moment Q (Stone, IAEA, INDC(NDS)-0833, 2021). A site's number counts its element's sites in the structure's order.", "Spin–orbit coupling is left out, which can move the gradients at and beside W. In our tests it moved some heavy elements' by next to nothing, and Bi's in Bi₂Se₃ by over half.", "The gradient at Ni is less sure than the known error says. In our repeats of gradients over 0.3 × 10²¹ V/m² that passed our other checks, our DFT code's and VASP's sizes differed by over a quarter at 17 of 48 sites of Ni and 12 of 44 of Ir, against 4% of all others.", "We haven't compared a gradient at W with measurement, so the known error doesn't cover it."], "caution": "Some of these results are doubtful; see the notes after them.", "values": {"sites": {"W": {"Vzz_1e21_V_per_m2": 7.51, "asymmetry": 0.01}, "Mo": {"Vzz_1e21_V_per_m2": -1.78, "asymmetry": 0.26, "isotope": "95Mo", "quadrupole_coupling_size_MHz": 0.949, "highest_NQR_line_MHz": 0.281}, "Ni": {"Vzz_1e21_V_per_m2": -2.65, "asymmetry": 0.89, "isotope": "61Ni", "quadrupole_coupling_size_MHz": 10.4, "highest_NQR_line_MHz": 5.84}, "B1": {"Vzz_1e21_V_per_m2": -0.22, "asymmetry": 0.17, "Vzz_axis": "along a", "isotope": "11B", "quadrupole_coupling_size_MHz": 0.216, "highest_NQR_line_MHz": 0.109}, "B2": {"Vzz_1e21_V_per_m2": 0.53, "asymmetry": 0.58, "Vzz_axis": "towards a neighbouring B", "isotope": "11B", "quadrupole_coupling_size_MHz": 0.519, "highest_NQR_line_MHz": 0.274}}}, "structure": {"cell": {"a": 3.18, "b": 8.411, "c": 10.734}, "sites": [["W", "4c", 0, 0.0011, 0.25], ["Mo", "8f", 0, 0.2875, 0.1089], ["Ni", "4a", 0, 0, 0], ["B", "4c", 0, 0.7072, 0.25], ["B", "8f", 0, 0.4124, 0.6041]], "relaxed_in": "r²SCAN", "starting_structure": "a calculated one, made by putting other elements into a structure from the Materials Project or the Crystallography Open Database and relaxing it with the learned potential PET-OMat"}, "ground_state": {"method": "r²SCAN", "program": "our DFT code", "energy_above_hull_meV_per_atom": 1, "magnetic_order": "none"}, "notes_on_the_results": {"notes": ["By Löwdin's projections, B1's p orbital along the axis of Vzz holds 0.91 electrons, and the two across it 0.87 each on average; B2's p orbital along the axis of Vzz holds 0.82 electrons, and the two across it 0.95 each on average. These counts move charge from anions to cations, so they compare only between sites with like neighbours, and to about 0.03 electron. In our tests an imbalance of under 0.2 electron followed the gradient poorly.", "At W, Mo and Ni, a coarser mesh of k-points may change the gradient by up to a quarter, or by 0.04 × 10²¹ V/m² where it is small.", "Where the asymmetry is near 1, Vzz's sign and axis say little."]}, "run_times": {"this_property": ["Our DFT code, r²SCAN single point with electric field gradients, 2 runs (14 atoms): 12 s (648 k-points) and 20 s (1,280 k-points) on 16 vCPUs (AMD EPYC).", "Our DFT code, r²SCAN single point (14 atoms, 648 k-points): 13 s on 16 vCPUs (AMD EPYC).", "Together these used 12 vCPU-minutes."]}}